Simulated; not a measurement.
{"formula": "Mn2In2O7", "space_group": "Fd-3m", "property": "surface energy and band edges", "of": {"face": "(1 1 1)", "terminations": ["half a plane of O, with O at 0.25 Å beneath it as cut", "half a plane of O, with 3 O at 1.41 Å and Mn3In at 1.86 Å beneath it as cut"]}, "method": {"name": "r²SCAN+U (U = 1.7 eV on Mn) on a slab", "program": "dft"}, "notes": ["The cut leaves half of one plane on each side, and a face that ends in a whole plane can have very different values.", "The cut breaks 17.1 In–O (2.11 to 2.38 Å) and 7.3 Mn–O (1.89 Å) bonds per nm², for the two new faces together.", "The slab's two sides differ, so its energy and stress are their means, and any pair of numbers is in the order of the terminations.", "With a U, the d or f electrons at a face may have several states, and no other was sought.", "The slab is bare and stoichiometric. A learned potential (PET-OMat) chose its cut.", "The remaining notes are on the crystal's structure and ground state.", "In our tests on oxides, the gap in r²SCAN with a U missed measured ones by 0.5 eV on average, and was about as often too wide as too narrow.", "r²SCAN+U can choose the wrong magnetic order, or give one to a crystal that really has none."], "caution": "Some of these results are doubtful; see the notes after them.", "structure": {"origin_choice": 2, "cell": {"a": 9.734}, "sites": [["Mn", "16c", 0, 0, 0], ["In", "16d", 0.5, 0.5, 0.5], ["O", "8b", 0.375, 0.375, 0.375], ["O", "48f", 0.3309, 0.125, 0.125]], "relaxed_in": "r²SCAN+U (U = 1.7 eV on Mn)", "starting_structure": "a calculated one from the Materials Project", "slab": {"atoms": 132, "thickness_A": 16.9, "surface_cell": {"a": 6.88, "b": 11.92, "gamma": 90.0}}}, "values": {"mean_surface_energy_J_per_m2": null, "ionisation_energy_eV": null, "electron_affinity_eV": null}, "ground_state": {"method": "r²SCAN+U", "program": "dft", "energy_above_hull_meV_per_atom": 0, "magnetic_order": "ferromagnetic"}, "notes_on_the_results": {"notes": ["As cut, the slab has an electric field inside, from a polar cut or from charge that passes between its sides, and it wasn't relaxed. Another termination of this face needn't have one. Such a field tilts a slab's levels, and makes its energy depend on its thickness. So its figures are unreliable, and none is given as a value.", "The remaining notes are on the crystal's structure and ground state.", "The gap depends on the magnetic order: on the k-points of the final runs in r²SCAN+U, an order with opposed spins at +12.9 meV per Mn has a gap about 0.4 eV wider than the given order's."], "on_the_method": {"known_error": "None applies, since it gives no value."}}, "run_times": {"this_property": ["The learned potential PET-OMat, first guess at the structure, which DFT may not use (22 atoms): 7 s on 4 vCPUs (Intel Xeon).", "The learned potential PET-OMat, screening and relaxations of candidate slabs, 6 runs: from 8 s (at most 96 atoms) to 5.4 min (at most 200 atoms, 4 faces) on 16 vCPUs, summing to 13 min.", "r²SCAN+U single point, 8 runs (spin-polarised): from 13 s (22 atoms, 45 k-points) to 6.7 min (22 atoms, 768 k-points) on 4 vCPUs, summing to 16 min.", "r²SCAN+U single point, 8 runs (spin-polarised): from 6 s (66 atoms, 64 k-points, cell with vacuum) to 68 s (132 atoms, 40 k-points, cell with vacuum) on one H100 GPU, summing to 3.3 min.", "r²SCAN+U single point, 8 runs (spin-polarised): from 33 s (66 atoms, 4 k-points, cell with vacuum) to 13 min (110 atoms, 32 k-points, cell with vacuum) on 16 vCPUs (AMD EPYC), summing to 24 min.", "r²SCAN+U single point, 4 runs (spin-polarised, cell with vacuum): from 5.6 min (132 atoms, 6 k-points) to 22 min (132 atoms, 40 k-points) on 32 vCPUs, summing to 67 min.", "r²SCAN+U relaxation in a fixed cell, 4 runs (spin-polarised, cell with vacuum): from 91 s (66 atoms, 6 k-points, 6 steps) to 33 min (110 atoms, 18 k-points, 14 steps) on 16 vCPUs (AMD EPYC), summing to 46 min.", "r²SCAN+U relaxation in a fixed cell (176 atoms, 18 k-points, spin-polarised, cell with vacuum, 8 steps): 19 min on 32 vCPUs (AMD EPYC).", "r²SCAN+U single point with band energies (176 atoms, 32 k-points, bands at 15 k-points, spin-polarised, cell with vacuum): 26 min on 32 vCPUs (AMD EPYC).", "r²SCAN+U single point with band energies (22 atoms, 3×3×3 k-mesh, bands at 1 k-point, spin-polarised): 8 s on 4 vCPUs (Intel Xeon 6975P-C).", "r²SCAN+U single point with band energies (110 atoms, 9 k-points, bands at 14 k-points, spin-polarised, cell with vacuum): 4.3 min on 16 vCPUs (AMD EPYC).", "HSE06 single point with band energies (22 atoms, 3×3×3 k-mesh, bands at 1 k-point, spin-polarised): 21 s on 16 vCPUs (AMD EPYC).", "HSE06 single point (110 atoms, 9 k-points, spin-polarised, cell with vacuum): 2.8 h on 32 vCPUs (AMD EPYC).", "HSE06 single point (66 atoms, 4 k-points, spin-polarised, cell with vacuum): 3.0 min on 16 vCPUs (AMD EPYC).", "Together these used 174 vCPU-hours and 3.3 min of an H100.", "These runs were for 7 cuts of its faces together."]}}